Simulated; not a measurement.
{"formula": "YSc2Ag2", "space_group": "P4/mbm", "property": "orbital make-up of the electronic states", "method": {"name": "r²SCAN, with Löwdin's projections of the states", "program": "our DFT code", "known_error": "In our tests on 61 crystals, our DFT code and VASP agreed within 0.05 eV on a centre and 1 point on a share nine times in ten, but another choice of orbitals often changes a share by 10 to 60% of itself, and typically moves a centre by 0.1 eV, or by 0.3 for an early metal's d and 0.7 for a metal's p."}, "notes": ["Our DFT code projects the states on free atoms' orbitals, made orthogonal by Löwdin's method, and our own script averages over energy, so counts and shares are approximate.", "A shell's centre is the mean energy of the middle 80% of its filled states, over all its element's atoms, and its marks are the means around their 10% and 90% points. Its count includes its share of the bonds, so a formally empty shell has one too.", "Energies are from the Fermi level, and states are counted down to −12 eV, or −17 for Y 4d and Sc 3d. A shell may have gaps between its marks, so its centre is a mean and needn't be a level. Weight in a distant band can pull a mark far out, and the centre too.", "Densities of states are of both spins, and are converged to about 5%, except beside narrow peaks and in dips. Those at the Fermi level are averaged over about 0.1 eV, so beside a steep edge they take in its tail.", "The rest of the states lies in shells that aren't named, such as most elements' outer s, or in no orbital, as between the atoms. Most metals' empty p shells aren't projected on, so their neighbours' counts and shares take in part of that weight.", "The d shells of Y and Sc are wide enough to take in part of the neighbours' states, so their weight in the filled states and at the Fermi level can be too high."], "caution": "The crystal's structure or ground state is in some doubt; see the notes after the results.", "values": {"filled_shells": {"Y 4d": {"electrons_per_atom": 2.2, "centre_eV": -1.19, "lower_mark_eV": -4.2, "upper_mark_eV": -0.2}, "Sc 3d": {"electrons_per_atom": 1.8, "centre_eV": -1.33, "lower_mark_eV": -4.8, "upper_mark_eV": -0.1}, "Ag 4d": {"electrons_per_atom": 9.7, "centre_eV": -5.33, "lower_mark_eV": -5.8, "upper_mark_eV": -4.8}}, "states_at_the_fermi_level_per_eV_per_atom": 1.03, "mean_states_per_eV_per_atom_in_ranges_from_the_fermi_level": {"−1.5 to 0 eV": 0.72, "−0.3 to 0 eV": 1.2, "0 to 0.3 eV": 1.08, "0 to 1.5 eV": 1.26}, "shares_at_the_fermi_level_percent": {"Sc 3d": 50, "Y 4d": 26, "Ag 4d": 2, "the rest": 22}, "states_at_the_fermi_level_per_eV_per_atom_of_its_element": {"Y 4d": 1.36, "Sc 3d": 1.29, "Ag 4d": 0.052}}, "structure": {"cell": {"a": 8.034, "c": 3.545}, "sites": [["Y", "2a", 0, 0, 0], ["Sc", "4h", 0.1619, 0.6619, 0.5], ["Ag", "4g", 0.371, 0.871, 0]], "relaxed_in": "r²SCAN", "starting_structure": "a calculated one from the Alexandria database"}, "ground_state": {"method": "r²SCAN", "program": "our DFT code", "energy_above_hull_meV_per_atom": 93, "magnetic_order": "ferromagnetic", "kind_of_order_is_decided_in_this_method": false}, "notes_on_the_results": {"notes": ["Within 1.5 eV of the Fermi level the density of states, per eV and atom and averaged over about 0.1 eV, is highest (1.77) at +0.85 eV. Within 1.5 eV of the Fermi level it is lowest (0.37) at −1.35 eV.", "The remaining notes are on the crystal's structure and ground state.", "The magnetic order is undecided, since a rougher run with opposed spins, which are slight within the atomic spheres, ended near or below parallel spins and wasn't followed up. DFT often gives a metal weak moments that the real one lacks, so this one's may not be real."]}, "run_times": {"this_property": ["Our DFT code, r²SCAN single point with density of states (10 atoms, 250 k-points, 1,216-point k-mesh for the density of states, spin-polarised): 84 s on 16 vCPUs (Intel Xeon)."]}}